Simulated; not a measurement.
{"formula": "LuAg4", "space_group": "I4/m", "property": "optical response and colour of a metal", "method": {"name": "r²SCAN", "program": "dft", "known_error": "In our tests on 21 metals, its reflectance near 633 nm missed the measured one by 4 percentage points in the median, but by 19 to 28 in copper, TiN and AuAl₂, and in an earlier test by 38 in VN."}, "notes": ["The spectrum is that of independent particles, without local fields or spin–orbit coupling. The free electrons' damping isn't calculated, but taken as 0.1 eV. The transitions between bands are smeared by 0.1 eV, and their lifetimes, which would smooth peaks and dips, are left out.", "A reflectance is a flat surface's at normal incidence, and the colour is that of its mirror reflection in daylight. They and ε are means over polarisations. The film is free-standing and has that mean ε, and the sunlight is AM1.5G. The sphere is far smaller than the wavelength, and a value for a range is a mean over photon energy.", "r²SCAN puts the filled d bands of Ag too high, so any transitions from them begin too low, in a true metal by some tenths of an eV.", "The lowest plasmon is taken as the first energy at which ε₁ rises through zero with an ε₂ under 2, or under 5 if that zero is sharp. The strongest peak of energy loss can lie far higher. Over 8 eV ε₁ often grazes zero, so the plasmon can be many eV wide, and another zero could have counted. Its energy hasn't been tested against measurement."], "values": {"unscreened_plasma_energy_of_free_electrons_eV": 5.02, "least_unscreened_plasma_energy_over_polarisations_eV": 4.96, "polarisation_of_plasmon_and_onset": "none, as they are those of the mean ε", "lowest_plasmon_eV": 10.08, "interband_onset_eV": null, "reflectance_percent": {"450 nm": 58, "550 nm": 65, "633 nm": 65, "650 nm": 64}, "permittivity_at_633_nm": {"ε1": -9.0, "ε2": 24}, "interband_ε2": {"0.5 eV": 15, "0.75 eV": 10, "1 eV": 11, "1.25 eV": 28, "1.5 eV": 43, "2 eV": 23, "3 eV": 10, "5 eV": 4.4}, "plasmonic_quality_−ε1/ε2_at_633_nm": 0.37, "colour_CIELAB": {"L*": 84, "a*": -1, "b*": 6, "C*": 6}, "sunlight_absorbed_by_an_opaque_piece_percent": 38, "daylight_through_a_10_nm_film_percent": 23, "width_of_hyperbolic_range_eV": 0.0, "absorption_of_a_small_sphere_in_water_um2_per_um3": {"400 to 700 nm": 18, "700 to 1350 nm": 4.2}, "mean_interband_ε2_from_800_to_2500_nm": 21}, "structure": {"cell": {"a": 6.707, "c": 4.137}, "sites": [["Lu", "2a", 0, 0, 0], ["Ag", "8h", 0.1964, 0.4023, 0]], "relaxed_in": "r²SCAN", "starting_structure": "a measured one from the Crystallography Open Database"}, "ground_state": {"method": "r²SCAN", "program": "dft", "energy_above_hull_meV_per_atom": 0, "magnetic_order": "none"}, "notes_on_the_results": {"notes": ["The free electrons' plasma energy is 5.02 eV (5.0 across c and 5.1 along c). The mean ε₁ first rises through zero at 0.94 eV, but with an ε₂ of 13 that is too damped to count as a plasmon. The lowest zero that is sharp, or has little loss, is the plasmon at 10.08 eV.", "Up to 8 eV, the mean ε₂ of the transitions between bands has local peaks of 45 at 1.4 eV and 5.8 at 5.5 eV. It is already over 1 at 0.3 eV, the lowest energy that is looked at, so no onset is given. A clear window, in which it stays under 1 just above the plasmon, is looked for only where the plasmon lies under 5 eV.", "At 633 nm, depending on the polarisation, it reflects 63% across c and 68% along c, a contrast of 5 points.", "Between 0.5 and 5 eV, a small sphere of it in water absorbs with its most prominent peak at 3.89 eV, where its cross-section for each volume is 78 μm² per μm³ and ε is −2.2 + 4.7i. The sphere's plasmon needs ε₁ near −3.5 and a small ε₂.", "From 5.44 eV to 6.63 eV, ε₁ is negative for one polarisation and positive for another, and that is the widest of several such stretches. But to count as hyperbolic it has to be larger in size than ε₂ in both, and no such range is 0.05 eV wide. Within that stretch it comes nearest at 6.09 eV, where ε is −0.75 + 4.3i across c and 0.75 + 4.2i along c."]}, "run_times": {"this_property": ["r²SCAN single point with independent-particle optics (5 atoms, 768 k-points, 33 empty bands): 14 min on 4 vCPUs (AMD EPYC)."]}}